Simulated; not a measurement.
{"formula": "Sc4Rh2PdGa", "space_group": "R-3m", "property": "relaxed structure and formation energy", "method": {"name": "r²SCAN", "program": "dft", "known_error": "On alloys and other crystals with few anions or none in our tests, it missed measured formation enthalpies by 0.05 eV per atom and volumes by 1.5% on average. Its competing phases and elements may have used any of our builds. Put on one zero, their energies agreed within 0.13 meV per atom in nine of ten, but about one magnetic run in fifty ended in another state."}, "notes": ["A learned potential took the relaxation's first steps, and DFT finished it. No distortion of lower symmetry was looked for, except any that an order of spins or orbitals brings, so the crystal may be unstable against one.", "The hull is built from a list of measured and predicted phases of these elements, in the same method. Most of those were relaxed by a learned potential and then loosely by DFT, which in a few left the potential's cell as it was.", "In our tests the cohesive energies of 22 transition metals missed by 0.4 eV per atom on average, and a compound carries its elements' errors in proportion.", "The states at the Fermi level are averaged over about 0.1 eV.", "A label such as Sc1 counts that element's sites, in the structure's order.", "The formation energy is relative to hcp Sc (ferromagnetic in r²SCAN, unlike the real metal; the moments lower that metal by about 40 meV per Sc atom), fcc Rh, fcc Pd (ferromagnetic in r²SCAN, unlike the real metal; the moments lower that metal by about 10 meV per Pd atom) and α-Ga.", "Our list of phases has no other structure of this formula, so none was compared."], "structure": {"cell": {"a": 4.612, "c": 22.746}, "sites": [["Sc", "6c", 0, 0, 0.1234], ["Sc", "6c", 0, 0, 0.3739], ["Rh", "6c", 0, 0, 0.25], ["Pd", "3a", 0, 0, 0], ["Ga", "3b", 0, 0, 0.5]], "relaxed_in": "r²SCAN", "before_relaxation": {"source": "a calculated one from the Alexandria database", "space_group": "R-3m", "cell": {"a": 4.634, "c": 22.895}, "sites": [["Sc", "6c", 0, 0, 0.1233], ["Sc", "6c", 0, 0, 0.3739], ["Rh", "6c", 0, 0, 0.2501], ["Pd", "3a", 0, 0, 0], ["Ga", "3b", 0, 0, 0.5]]}}, "values": {"formation_energy_eV_per_atom": -0.894, "energy_above_hull_meV_per_atom": 41, "cohesive_energy_eV_per_atom": 5.14, "band_gap_eV": 0.0, "states_at_fermi_level_per_eV_per_atom": 0.48, "unenhanced_sommerfeld_coefficient_mJ_per_K2_per_mol_of_atoms": 1.12, "density_g_per_cm3": 6.68, "volume_Å3_per_atom": 17.46, "magnetic_order": "none", "dimensions_of_bonding": 3, "is_polar": false, "nearest_neighbours_Å": {"Sc–Pd": 2.81, "Sc–Rh": 2.81, "Sc–Ga": 2.84}, "neighbours": {"Sc1": "1 Pd at 2.81 Å, 4 Rh (3 at 2.81 and 1 at 2.88 Å), 3 Ga at 2.84 Å and 6 Sc (3 at 3.26 and 3 at 3.31 Å)", "Sc2": "4 Rh (1 at 2.82 and 3 at 2.83 Å), 3 Pd at 2.82 Å, 1 Ga at 2.87 Å and 6 Sc (3 at 3.24 and 3 at 3.26 Å)", "Rh": "8 Sc at 2.81 to 2.88 Å, 3 Pd at 3.27 Å and 3 Ga at 3.27 Å", "Pd": "8 Sc (2 at 2.81 and 6 at 2.82 Å) and 6 Rh at 3.27 Å", "Ga": "8 Sc (6 at 2.84 and 2 at 2.87 Å) and 6 Rh at 3.27 Å"}, "lowest_mixture_of_other_formulas": [{"formula": "ScRh", "space_group": "Pm-3m", "share_of_atoms": 0.5, "formation_energy_eV_per_atom": -1.075, "structure_is_from": "the Materials Project"}, {"formula": "Sc4Pd3Ga", "space_group": "R-3m", "share_of_atoms": 0.333, "formation_energy_eV_per_atom": -0.851, "structure_is_from": "Alexandria"}, {"formula": "ScGa", "space_group": "Cmcm", "share_of_atoms": 0.167, "formation_energy_eV_per_atom": -0.683, "structure_is_from": "the Materials Project"}], "energy_above_that_mixture_meV_per_atom": 41}, "notes_on_the_results": {"notes": ["No lower state came from starting with parallel or opposed spins."]}, "run_times": {"relaxation_and_ground_state": ["The learned potential PET-MAD, first guess at the structure, which DFT may not use (8 atoms): 17 s on 4 vCPUs (AMD EPYC).", "r²SCAN single point, 9 runs: from 9 s (8 atoms, 256 k-points, light settings) to 26 s (16 atoms, 128 k-points, spin-polarised, light settings) on 4 vCPUs (AMD EPYC), summing to 2.2 min.", "r²SCAN single point, 2 runs (16 atoms, 128 k-points, spin-polarised, light settings): 15 to 18 s each on 16 vCPUs (AMD EPYC).", "r²SCAN relaxation (8 atoms, 256 k-points, 5 steps): 17 s on 4 vCPUs (AMD EPYC).", "r²SCAN single point with band energies (8 atoms, 392 k-points, bands at 154 k-points): 14 s on 4 vCPUs (AMD EPYC).", "Together these used 21 vCPU-minutes."]}}